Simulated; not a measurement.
{"formula": "CdSnGeBr6", "space_group": "P-31c", "property": "electric field gradients and quadrupole couplings", "method": {"name": "r²SCAN+rVV10", "program": "dft", "known_error": "In our tests on 74 crystals, 83 quadrupole couplings of various elements lay typically 10% from the measured ones, and within 25% four times in five, though small ones can be far off."}, "notes": ["The gradients are for atoms at rest. Vzz is the tensor's principal value of largest size. A coupling is the size of eQVzz/h, for the isotope's tabulated quadrupole moment Q (Stone, IAEA, INDC(NDS)-0833, 2021).", "Spin–orbit coupling is left out, which can move the gradients at and beside Sn. In our tests it moved some heavy elements' by next to nothing, and Bi's in Bi₂Se₃ by over half.", "The remaining notes are on the crystal's structure and ground state.", "The gap of a halide in r²SCAN+rVV10 is typically 25 to 35% too narrow, by our tests.", "With spin–orbit coupling a gap in r²SCAN+rVV10 is usually too narrow, so it needn't be nearer the real one than the gap without."], "values": {"sites": {"Cd": {"Vzz_1e21_V_per_m2": -0.071, "asymmetry": 0.0}, "Sn": {"Vzz_1e21_V_per_m2": 0.38, "asymmetry": 0.0}, "Ge": {"Vzz_1e21_V_per_m2": 0.59, "asymmetry": 0.0, "isotope": "73Ge", "quadrupole_coupling_size_MHz": 2.78, "highest_NQR_line_MHz": 0.464}, "Br": {"Vzz_1e21_V_per_m2": -22.4, "asymmetry": 0.6, "Vzz_axis": "at 82° to its shortest bond (to Cd)", "isotope": "79Br", "quadrupole_coupling_size_MHz": 167, "highest_NQR_line_MHz": 88.5}}}, "structure": {"cell": {"a": 7.008, "c": 13.017}, "sites": [["Cd", "2c", "1/3", "2/3", 0.25], ["Sn", "2b", 0, 0, 0], ["Ge", "2d", "2/3", "1/3", 0.25], ["Br", "12i", 0.0021, 0.3524, 0.127]], "relaxed_in": "r²SCAN+rVV10", "starting_structure": "a calculated one from the Alexandria database"}, "ground_state": {"method": "r²SCAN+rVV10", "program": "dft", "energy_above_hull_meV_per_atom": 43, "magnetic_order": "none"}, "notes_on_the_results": {"notes": ["By Löwdin's projections, Br's p orbital along the axis of Vzz holds 1.94 electrons, and the two across it 1.74 each on average. These counts move charge from anions to cations, so they compare only between sites with like neighbours, and to about 0.03 electron. In our tests such counts followed large changes of a gradient, but not always those of about 10%."]}, "run_times": {"this_property": ["r²SCAN+rVV10 single point with electric field gradients (18 atoms, 75 k-points): 38 s on 4 vCPUs (Intel Xeon).", "r²SCAN+rVV10 single point (18 atoms, 75 k-points): 52 s on 4 vCPUs (Intel Xeon).", "Together these used 6.0 vCPU-minutes."]}}